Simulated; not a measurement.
{"formula": "SrGaAlS4", "space_group": "P4/nbm", "property": "point defect", "of": {"defect": "Al vacancy"}, "method": {"name": "HSE06 supercell at one k-point, with the atoms held where r²SCAN left them after a search in PBEsol, and corrected for its size", "program": "VASP 6.6.1, with our DFT code for the band gap and the permittivities, and pydefect 0.10.1 for the correction", "known_error": "This sort of defect wasn't checked systematically, but donors' levels deeper than 0.1 eV were 0.3 eV from measured ones on average, and anion vacancies' 0.5 eV; it binds localised holes less deeply than our study in r²SCAN, by up to 2 eV in the widest gaps."}, "notes": ["Charges from +3 to −3 were calculated, in a supercell of 56 atoms whose images lie 11.9 Å apart. There, at one mean-value k-point, away from Γ, VASP relaxed 39 defect structures with PBEsol, and then, with r²SCAN, the best at each charge that the defect held. A relaxation stops, often at its first step in the second functional, once it is predicted to gain under 4 meV more in the first or 8 meV in the second, and that gain is counted. One that runs out of steps may have up to 50 meV left. The size correction (after Kumagai and Oba) uses a static permittivity of 7.9 to 9.5 by axis.", "The remaining notes are on the crystal's structure and ground state.", "The gap in r²SCAN is typically 20 to 30% too narrow, by our tests."], "caution": "Some of these results are doubtful; see the notes after them.", "values": {"stable_charges": null, "transition_levels": null}, "structure": {"origin_choice": 2, "cell": {"a": 7.487, "c": 5.948}, "sites": [["Sr", "2a", 0.25, 0.25, 0], ["Ga", "2d", 0.75, 0.25, 0.5], ["Al", "2c", 0.75, 0.25, 0], ["S", "8m", 0.0873, 0.9127, 0.2445]], "relaxed_in": "r²SCAN", "starting_structure": "a calculated one, made by putting other elements into a structure from the Materials Project or the Crystallography Open Database and relaxing it with the learned potential PET-OMat"}, "ground_state": {"method": "r²SCAN", "program": "our DFT code", "energy_above_hull_meV_per_atom": 21, "magnetic_order": "none"}, "notes_on_the_results": {"notes": ["VASP then ran HSE06 on eight of the defect's structures and on the perfect cell, with the atoms held. Those are the states that were stable in r²SCAN or might become so, and the hybrid hasn't tested any other charge. The valence-band top is the perfect cell's highest level, moved by r²SCAN's step from its k-point to the true top, and the gap of 3.7 eV is HSE06's by our DFT code.", "Its levels in HSE06 aren't settled, since not every run finished soundly.", "Counting from the valence-band top, the study from r²SCAN's energies, in the same gap, has (+3/+2) at 0.15 eV; (+2/+1) at 0.74 eV; (+1/−1) at 1.64 eV; (−1/−2) unsettled at 2.15 eV; (−2/−3) at 2.76 eV. That study's energy at a charge of −2 isn't plain r²SCAN's, whose self-interaction tends to spread a carrier. The trapped hole's energy is taken from its orbital, as calculated in the same structure without that carrier.", "These further numbers aren't settled. By HSE06's own states, at +3, +2, +1, 0, −1, −2 and −3, (+3/+2) lies 0.26 eV above the valence-band top, (+2/+1) lies 0.67 eV above the valence-band top, (+1/−1) lies 1.73 eV above the valence-band top, the metastable (−2/−3) lies 1.42 eV below the conduction-band bottom and (−1/−3) lies 1.22 eV below the conduction-band bottom."]}, "run_times": {"this_property": ["Our DFT code, r²SCAN single point (14 atoms, 36 k-points): 10 s on 4 vCPUs (AMD EPYC).", "Our DFT code, HSE06 single point with band energies (14 atoms, 16 k-points, bands at 2 k-points): 41 s on 16 vCPUs (AMD EPYC).", "Our DFT code, r²SCAN single point with band energies (14 atoms, 54 k-points, bands at 4 k-points): 9 s on 4 vCPUs (AMD EPYC).", "Our DFT code, r²SCAN DFPT Γ-point phonons, permittivity and Born charges with their ground state (14 atoms, 36 k-points, further k-points of its own for the field's response): 23 s on 16 vCPUs (AMD EPYC).", "pydefect, finite-size charge corrections, 57 runs: 2 to 3 s each on 4 vCPUs, summing to 2.1 min.", "Its runs, timed or not, include those on the perfect crystal, and the semilocal search for the defect's structures."]}}